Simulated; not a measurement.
{"series": "Guests making the same hops into vacancies of amorphous MoN, in which only the guest changes", "guest": "Sb", "host": "amorphous MoN", "what": "One Sb atom on a site of Mo, hopping into a vacancy of that site's element beside it. A real glass needn't diffuse by vacancies, which can close up, above all when it's warm.", "method": "Plane-wave PAW DFT in our DFT code, in neutral cells at the host's own lattice, with a Gaussian smearing of 0.1 eV and no vibrational terms. r²SCAN relaxed the atoms to about 0.025 eV/Å, and ran climbing-image elastic bands to 0.06, at the one k-point (¼, ¼, ¼) and without the program's default test that a top has only one unstable direction. Its energies are single points with a search for lower electronic states, on a shifted 2×2×2 mesh, with a smooth cutoff centred on 510 eV, and are extrapolated to no smearing. PBEsol and RPBE have the same structures, scaled to the host's volume in that functional, with no relaxation or search of their own, so a very low barrier can come out negative. They start from r²SCAN's state, or for a foreign guest from V to Ni afresh, with a moment on it.", "search": "The learned potential PET-MAD-S 1.6 tried 24 random vacancies, each with up to three of its nearest like atoms. 24 stayed open at both ends of a hop with a barrier, and each took its easiest such hop. r²SCAN ran 12 of them for the host's own atom, and these are among those that it confirmed. So they aren't a fair sample of all its sites, and probably favour that atom over a guest. A guest starts from that atom's band. The potential also relaxed three bowed paths for it, and r²SCAN ran the lowest that went another way, if that was about as low. Other neighbours' hops, and the vacancy's way back round the guest, weren't tried.", "definitions": "The substitution energy is that of exchanging a host atom for the guest, with both elements as reservoirs. It and the binding count from any lower state to which the host relaxed once its atom was put back (host_settled_by_eV). A vacancy's formation energy is against its own element too. The binding is positive where the guest makes the vacancy cheaper to form. The barrier is the path's top over its start. The activation over the host's own atom is the guest's barrier, less that atom's on the same hop and less the binding. An element's reference is its crystal, relaxed in each functional: rhombohedral Sb; body-centred cubic Mo. A rate is (kT/h) exp(−barrier/kT), with that prefactor assumed, for a guest that is already at the start. It ignores the hop back, and so is no rate of diffusion. Neighbours lie within 0.45 Å of the sum of the two covalent radii. Charges and volumes are Bader's, and are null where the program warned of unstable basins at or beside the guest, and for Be, whose charges proved erratic. Moments are Hirshfeld's, and in a host that is otherwise no magnet a small one on the cell alone may be an artefact. atoms_near lists those within 3.6 Å of the guest, by their x, y and z from it in Å. band is at the one k-point, and gives each image's distance of the guest from its start in Å, and its energy in eV. Of the other bands, an unfinished one was usually stopped as too high, so its top is no saddle, and one to no well ends under 0.05 eV below its top. band's_warnings are the program's own codes. estimated_change_at_a_relaxed_volume_eV comes from the pressures and the bulk modulus, and isn't included in any value.", "lab_check": "This sort of host hasn't been checked. In metallic glasses, changes between guests in the main method's mean activation over the host's own atom missed those in measured activation energies of diffusion by 105% of their size.", "known_errors": "Sites differ, and one guest's barriers in one host scatter by a median 60% of their mean. A missed path leaves a barrier too high. Twice as many bowed paths from another seed moved 48 barriers by a mean of 0.000 eV (0.0% of their mean size). Going from the one k-point to the mesh moved 1309 barriers of voids and vacancies by a mean of 0.05 eV (5% of their mean size), and a 3×3×3 mesh then moved 16 voids' barriers by a mean of 0.02 eV (1% of their mean size). VASP's r²SCAN, on the same structures, differed from 23 barriers by a mean of 0.005 eV (0.5% of their mean size). The test of a top's order left 13 voids' barriers unchanged, 12 of them in metallic glasses. Three more, in trial cells of nitrides, gave no comparison, as the repeat found a lower start. No larger cell was tried.", "the_host": {"cells": "3 periodic cells with no surface, chosen from four or five for a low energy and no strong Bragg peak, though so small a cell can be partly ordered or demixed. Learned potentials quenched them from the melt (NEP89, under 1 GPa, at about 400 K/ps; PET-MAD-S 1.6 at about 200 K/ps), with springs to keep hot anions from pairing. The learned PET-MAD-S 1.6 annealed each briefly and kept whichever of 430 or more local disturbances, swaps of unlike atoms among them, lowered it, and r²SCAN relaxed it to about zero stress. Such a glass can still settle further, and a deposited film can be more porous, less pure or crystalline.", "atoms_in_a_cell": {"Mo": 56, "N": 56}, "in_r²SCAN_without_spin": {"density_g_cm3": 7.95, "one_cell's_rough_bulk_modulus_GPa": 240, "states_at_the_Fermi_level_per_eV_and_atom": 0.39, "mean_Bader_charges_e": {"Mo": 1.4, "N": -1.4}}}, "over_the_hops": {"on_Mo_sites": {"substitution_energy_eV": {"count": 4, "mean": {"r²SCAN": 3.34, "PBEsol": 3.17, "RPBE": 3.18}, "r²SCAN's_range": [2.21, 4.23], "r²SCAN's_standard_error": 0.52, "methods'_agreement_beyond_0.05_eV": {"on_each_member's_sign": {"agree": 4, "disagree": 0}, "on_each_pair's_order": {"agree": 5, "disagree": 0, "too_close_to_tell": 1}}}, "binding_to_the_vacancy_eV": {"count": 1, "mean": {"r²SCAN": 1.28, "PBEsol": 1.41, "RPBE": 1.36}, "methods'_agreement_beyond_0.05_eV": {"on_each_member's_sign": {"agree": 1, "disagree": 0}}}, "barrier_eV": {"count": 3, "mean": {"r²SCAN": 0.54, "PBEsol": 0.62, "RPBE": 0.57}, "r²SCAN's_range": [0.38, 0.79], "r²SCAN's_standard_error": 0.12, "methods'_agreement_beyond_0.05_eV": {"on_each_member's_sign": {"agree": 3, "disagree": 0}, "on_each_pair's_order": {"agree": 3, "disagree": 0}}}, "activation_over_the_host's_own_atom_eV": {"count": 1, "mean": {"r²SCAN": -2.07, "PBEsol": -2.05, "RPBE": -2.19}, "methods'_agreement_beyond_0.05_eV": {"on_each_member's_sign": {"agree": 1, "disagree": 0}}}}}, "hops": [{"hop": 1, "cell": 1, "between_sites_of": "Mo", "no_binding": "Beside the vacancy the guest led to an arrangement that is lower for the host's own atom too, and that gain would count as binding.", "doubts": ["Some of these results are doubtful; see the notes after them."], "barrier_eV": {"r²SCAN": 0.79, "PBEsol": 0.85, "RPBE": 0.89}, "end_over_start_eV": {"r²SCAN": 0.04, "PBEsol": -0.05, "RPBE": -0.11}, "substitution_energy_eV": {"r²SCAN": 4.23, "PBEsol": 4.01, "RPBE": 4.03}, "barrier_of_the_host's_own_atom_eV": {"r²SCAN": 0.97, "PBEsol": 1.08, "RPBE": 1.12}, "vacancy's_formation_energy_with_no_guest_eV": {"PBEsol": 2.92, "RPBE": 2.32}, "log10_of_the_hop's_rate_per_s": {"100 °C": {"r²SCAN": 2.3, "PBEsol": 1.4, "RPBE": 0.9, "spread": 1.4}, "400 °C": {"r²SCAN": 7.2, "PBEsol": 6.8, "RPBE": 6.5, "spread": 0.7}}, "in_r²SCAN": {"with_no_vacancy": {"distance_from_the_site_Å": 0.2, "neighbours": {"Mo": {"count": 10, "shortest_Å": 2.74, "mean_Å": 3.01}, "N": {"count": 3, "shortest_Å": 2.18, "mean_Å": 2.22}}, "charge_e": 0.81, "volume_Å³": 15.9, "moment_μB": 0.0}, "at_the_start": {"neighbours": {"Mo": {"count": 7, "shortest_Å": 2.63, "mean_Å": 2.99}, "N": {"count": 2, "shortest_Å": 2.11, "mean_Å": 2.13}}, "charge_e": 1.01, "volume_Å³": 16.6, "moment_μB": 0.0, "atoms_near": "N 0.48 1.91 -0.76; N 1.63 -0.79 -1.15; N 0.90 -1.89 1.47; Mo 0.65 0.22 2.54; N -1.39 -2.10 -0.78; Mo -2.65 -0.44 -0.21; Mo -0.96 1.50 -2.22; Mo 2.69 -1.20 0.73; N 0.53 2.15 2.13; Mo 1.96 2.28 0.71; N -2.52 1.49 -1.04; Mo 0.80 -0.54 -3.11; N -2.15 -1.79 1.77; Mo -0.79 -3.10 0.95; Mo -1.64 -1.37 -2.63; Mo -2.06 -0.16 2.85"}, "at_the_top": {"neighbours": {"Mo": {"count": 7, "shortest_Å": 2.66, "mean_Å": 2.96}, "N": {"count": 3, "shortest_Å": 2.1, "mean_Å": 2.26}}, "volume_Å³": 16.3, "moment_μB": 0.0, "cell's_moment_μB": 0.3}, "moving_most_across_the_top": "N, 5.3 Å from the guest", "at_the_end": {"neighbours": {"Mo": {"count": 9, "shortest_Å": 2.74, "mean_Å": 3.05}, "N": {"count": 3, "shortest_Å": 2.12, "mean_Å": 2.15}}, "charge_e": 1.1, "volume_Å³": 16.4, "moment_μB": 0.0}, "jump_Å": 2.46, "neighbours_left_behind": 6, "other_atoms_that_moved_over_1_Å": ["Mo 1.2"], "band": [[0.0, 0.0], [0.2, 0.4], [0.1, 0.5], [0.1, 0.71], [0.2, 0.34], [0.2, 0.52], [0.7, 0.22], [1.2, -0.58], [1.3, -0.27], [1.9, 0.02], [2.5, -0.11]], "band_ended_unconverged_with_forces_eV_Å": {"at_its_top": 0.018, "largest": 0.149}, "moved_with_spin": false, "rise_in_the_cell's_pressure_from_start_to_top_GPa": -0.9, "estimated_change_at_a_relaxed_volume_eV": {"barrier": -0.01}}, "notes_on_the_results": {"doubts": ["The motion across the top is chiefly that of other atoms, so the barrier of the hopping atom's own step may differ.", "Between its ends the band dips 0.5 eV below both, so the barrier isn't that of leaving the lowest state on the way."]}}, {"hop": 2, "cell": 1, "between_sites_of": "Mo", "barrier_eV": {"r²SCAN": 0.38, "PBEsol": 0.46, "RPBE": 0.34}, "end_over_start_eV": {"r²SCAN": 0.21, "PBEsol": 0.37, "RPBE": 0.16}, "substitution_energy_eV": {"r²SCAN": 4.21, "PBEsol": 4.27, "RPBE": 4.05}, "binding_to_the_vacancy_eV": {"r²SCAN": 1.28, "PBEsol": 1.41, "RPBE": 1.36}, "activation_over_the_host's_own_atom_eV": {"r²SCAN": -2.07, "PBEsol": -2.05, "RPBE": -2.19}, "barrier_of_the_host's_own_atom_eV": {"r²SCAN": 1.17, "PBEsol": 1.1, "RPBE": 1.17}, "vacancy's_formation_energy_with_no_guest_eV": {"r²SCAN": 1.93, "PBEsol": 2.22, "RPBE": 1.52}, "log10_of_the_hop's_rate_per_s": {"100 °C": {"r²SCAN": 7.7, "PBEsol": 6.7, "RPBE": 8.3, "spread": 1.6}, "400 °C": {"r²SCAN": 10.3, "PBEsol": 9.7, "RPBE": 10.6, "spread": 0.9}}, "in_r²SCAN": {"with_no_vacancy": {"distance_from_the_site_Å": 0.2, "neighbours": {"Mo": {"count": 6, "shortest_Å": 2.64, "mean_Å": 3.09}, "N": {"count": 5, "shortest_Å": 2.02, "mean_Å": 2.17}}, "charge_e": 1.98, "volume_Å³": 12.4, "moment_μB": 0.0}, "at_the_start": {"neighbours": {"Mo": {"count": 5, "shortest_Å": 3.07, "mean_Å": 3.2}, "N": {"count": 5, "shortest_Å": 2.12, "mean_Å": 2.24}}, "charge_e": 1.91, "volume_Å³": 14.9, "moment_μB": 0.0}, "at_the_top": {"neighbours": {"Mo": {"count": 4, "shortest_Å": 2.95, "mean_Å": 3.15}, "N": {"count": 4, "shortest_Å": 2.16, "mean_Å": 2.22}}, "charge_e": 1.7, "volume_Å³": 17.1, "moment_μB": 0.0, "atoms_near": "N 1.47 1.31 -0.90; N -2.08 0.56 0.34; N 0.15 1.61 1.51; N 1.20 -2.00 0.19; N -1.60 -1.83 -1.54; N -0.58 1.02 -2.63; Mo -1.59 2.38 0.69; Mo 1.28 2.87 0.28; N 1.68 -1.45 -2.28; Mo -2.93 -1.30 -0.12; N 0.90 -1.06 2.93; Mo 2.89 -1.39 -0.60; Mo 0.02 -2.63 -2.42"}, "moving_most_across_the_top": "the guest", "at_the_end": {"neighbours": {"Mo": {"count": 6, "shortest_Å": 3.02, "mean_Å": 3.15}, "N": {"count": 4, "shortest_Å": 2.11, "mean_Å": 2.23}}, "charge_e": 1.45, "volume_Å³": 18.2, "moment_μB": 0.0}, "jump_Å": 1.87, "neighbours_left_behind": 6, "other_atoms_that_moved_over_1_Å": [], "band": [[0.0, 0.0], [0.0, 0.02], [0.1, 0.09], [0.2, 0.23], [0.6, 0.38], [0.8, 0.39], [0.9, 0.38], [1.3, 0.28], [1.5, 0.23], [1.7, 0.22], [1.9, 0.18]], "moved_with_spin": false, "rise_in_the_cell's_pressure_from_start_to_top_GPa": 0.2, "estimated_change_at_a_relaxed_volume_eV": {"barrier": -0.01}}, "notes_on_the_results": {"doubts": ["At the end, a host atom lies over 1 Å from its place in the hop of the host's own atom."]}}, {"hop": 3, "cell": 2, "between_sites_of": "Mo", "no_barrier": "The guest hardly rests at its start, as its path rises by under 0.05 eV, on the band or in the single points.", "no_binding": "The pair falls from its start with hardly any barrier, so that is no resting place.", "substitution_energy_eV": {"r²SCAN": 2.21, "PBEsol": 2.11, "RPBE": 2.15}, "barrier_of_the_host's_own_atom_eV": {"r²SCAN": 1.79, "PBEsol": 1.87, "RPBE": 1.65}, "vacancy's_formation_energy_with_no_guest_eV": {"r²SCAN": 1.06, "PBEsol": 1.34, "RPBE": 0.83}, "in_r²SCAN": {"with_no_vacancy": {"distance_from_the_site_Å": 0.2, "neighbours": {"Mo": {"count": 8, "shortest_Å": 2.66, "mean_Å": 3.03}, "N": {"count": 3, "shortest_Å": 2.17, "mean_Å": 2.24}}, "charge_e": 0.78, "volume_Å³": 17.3, "moment_μB": 0.0, "cell's_moment_μB": 0.5}, "at_the_start": {"neighbours": {"Mo": {"count": 5, "shortest_Å": 2.75, "mean_Å": 2.97}, "N": {"count": 3, "shortest_Å": 2.15, "mean_Å": 2.31}}, "charge_e": 0.87, "volume_Å³": 19.1, "moment_μB": 0.0, "atoms_near": "N 0.83 -1.42 -1.39; N -0.66 0.66 -2.18; N -0.52 2.35 0.10; N -0.70 -2.40 0.64; Mo 1.29 2.17 1.10; Mo -2.25 -1.08 1.19; Mo -2.50 -0.17 -1.72; N 2.34 -1.71 1.00; Mo -1.67 1.93 1.74; N -2.94 0.77 0.74; Mo 0.24 2.67 -1.80; N 1.87 0.78 2.75; Mo -0.13 -1.19 -3.23; Mo 0.03 -3.27 -1.08; Mo 2.71 -1.95 -0.92"}}}, {"hop": 4, "cell": 3, "between_sites_of": "Mo", "left_the_site": "With no vacancy beside it, the guest slid 1.0 Å off the site.", "no_binding": "The guest's places with and without the vacancy are 1.0 Å apart, so the difference between two sites might count as binding.", "barrier_eV": {"r²SCAN": 0.46, "PBEsol": 0.56, "RPBE": 0.48}, "end_over_start_eV": {"r²SCAN": -0.23, "PBEsol": -0.54, "RPBE": -0.28}, "substitution_energy_eV": {"r²SCAN": 2.71, "PBEsol": 2.29, "RPBE": 2.49}, "barrier_of_the_host's_own_atom_eV": {"r²SCAN": 1.16, "PBEsol": 1.19, "RPBE": 1.07}, "vacancy's_formation_energy_with_no_guest_eV": {"PBEsol": 1.6, "RPBE": 0.71}, "log10_of_the_hop's_rate_per_s": {"100 °C": {"r²SCAN": 6.7, "PBEsol": 5.3, "RPBE": 6.4, "spread": 1.4}, "400 °C": {"r²SCAN": 9.7, "PBEsol": 8.9, "RPBE": 9.5, "spread": 0.8}}, "in_r²SCAN": {"with_no_vacancy": {"distance_from_the_site_Å": 1.0, "neighbours": {"Mo": {"count": 8, "shortest_Å": 2.74, "mean_Å": 3.01}, "N": {"count": 2, "shortest_Å": 2.33, "mean_Å": 2.42}}, "charge_e": 0.36, "volume_Å³": 19.9, "moment_μB": 0.0, "cell's_moment_μB": 0.3}, "at_the_start": {"neighbours": {"Mo": {"count": 5, "shortest_Å": 2.75, "mean_Å": 3.07}, "N": {"count": 3, "shortest_Å": 2.05, "mean_Å": 2.11}}, "charge_e": 1.44, "volume_Å³": 17.2, "moment_μB": 0.0, "atoms_near": "N 1.06 -0.32 1.73; N -1.20 -1.11 -1.32; N -1.61 0.30 1.43; Mo 0.12 2.63 -0.79; N 1.64 2.20 0.85; Mo -1.77 0.82 -2.20; N 1.44 -1.93 -1.80; N -2.10 2.21 -0.53; N 0.19 0.65 -3.03; Mo -2.80 -1.36 -0.16; Mo -0.19 0.55 3.14; N -1.92 -2.23 1.35; Mo -0.15 -1.33 -3.06; Mo 2.48 0.92 2.39; Mo -2.54 2.08 1.42"}, "at_the_top": {"neighbours": {"Mo": {"count": 4, "shortest_Å": 3.04, "mean_Å": 3.15}, "N": {"count": 4, "shortest_Å": 2.08, "mean_Å": 2.15}}, "charge_e": 1.73, "volume_Å³": 16.5, "moment_μB": 0.0, "cell's_moment_μB": 0.7}, "moving_most_across_the_top": "N, 5.9 Å from the guest", "at_the_end": {"neighbours": {"Mo": {"count": 5, "shortest_Å": 3.09, "mean_Å": 3.21}, "N": {"count": 5, "shortest_Å": 2.12, "mean_Å": 2.19}}, "charge_e": 2.05, "volume_Å³": 14.5, "moment_μB": 0.0, "cell's_moment_μB": 0.3}, "jump_Å": 1.91, "neighbours_left_behind": 4, "other_atoms_that_moved_over_1_Å": ["Mo 1.4"], "band": [[0.0, 0.0], [0.2, 0.17], [0.9, 0.47], [1.2, 0.52], [1.4, 0.4], [1.6, -0.05], [1.6, -0.01], [1.7, -0.28], [1.9, -0.22], [1.9, -0.1], [1.9, -0.29]], "other_bands'_tops_eV": ["0.55"], "moved_with_spin": false, "rise_in_the_cell's_pressure_from_start_to_top_GPa": 0.56, "estimated_change_at_a_relaxed_volume_eV": {"barrier": -0.01}}}], "run_times": ["r²SCAN relaxations and elastic bands in our DFT code, for a hop into a vacancy, 8 runs (111 atoms): 35 to 140 s each on one H100.", "searches for lower electronic states, and single points in r²SCAN, PBEsol and RPBE, in our DFT code, 6 runs (111 to 112 atoms): 28 to 104 s each on one H200.", "a search for paths on the learned potential PET-MAD-S 1.6, 4 runs (111 atoms): 139 to 705 s each on 4 vCPUs (AMD EPYC).", "searches for lower electronic states, and single points in r²SCAN, PBEsol and RPBE, in our DFT code, 9 runs (111 to 112 atoms): 35 to 143 s each on one H100.", "r²SCAN relaxations in our DFT code, of a guest on the host's site, 4 runs (112 atoms): 206 to 522 s each on 8 vCPUs (AMD EPYC 9755).", "r²SCAN relaxation of an element's crystal in our DFT code, 2 runs (1 to 2 atoms): 9 to 18 s each on 8 vCPUs (AMD EPYC).", "PBEsol relaxation of an element's crystal in our DFT code, 2 runs (1 to 2 atoms): 7 to 12 s each on 8 vCPUs (AMD EPYC).", "RPBE relaxation of an element's crystal in our DFT code, 2 runs (1 to 2 atoms): 6 to 16 s each on 8 vCPUs (AMD EPYC)."]}